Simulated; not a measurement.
{"formula": "Sn2GeS4", "space_group": "P2_1/m", "property": "electric field gradients and quadrupole couplings", "method": {"name": "r²SCAN+rVV10", "program": "dft", "known_error": "In our tests on 74 crystals, 83 quadrupole couplings of various elements lay typically 10% from the measured ones, and within 25% four times in five, though small ones can be far off."}, "notes": ["The gradients are for atoms at rest. Vzz is the tensor's principal value of largest size. A coupling is the size of eQVzz/h, for the isotope's tabulated quadrupole moment Q (Stone, IAEA, INDC(NDS)-0833, 2021). A site's number counts its element's sites in the structure's order.", "Spin–orbit coupling is left out, which can move the gradients at and beside Sn. In our tests it moved some heavy elements' by next to nothing, and Bi's in Bi₂Se₃ by over half.", "The remaining notes are on the crystal's structure and ground state.", "The gap in r²SCAN+rVV10 is typically 20 to 30% too narrow, by our tests."], "caution": "Some of these results are doubtful; see the notes after them.", "values": {"sites": {"Sn1": {"Vzz_1e21_V_per_m2": 21.4, "asymmetry": 0.98}, "Sn2": {"Vzz_1e21_V_per_m2": -4.69, "asymmetry": 0.43}, "Ge": {"Vzz_1e21_V_per_m2": -2.15, "asymmetry": 0.38, "isotope": "73Ge", "quadrupole_coupling_size_MHz": 10.2, "highest_NQR_line_MHz": 1.68}, "S1": {"Vzz_1e21_V_per_m2": 10.4, "asymmetry": 0.3, "Vzz_axis": "towards a neighbouring Ge", "isotope": "33S", "quadrupole_coupling_size_MHz": 17.4, "highest_NQR_line_MHz": 8.84}, "S2": {"Vzz_1e21_V_per_m2": 10.6, "asymmetry": 0.9, "Vzz_axis": "towards a neighbouring Ge", "isotope": "33S", "quadrupole_coupling_size_MHz": 17.8, "highest_NQR_line_MHz": 10.1}, "S3": {"Vzz_1e21_V_per_m2": 8.72, "asymmetry": 0.17, "Vzz_axis": "towards a neighbouring Ge", "isotope": "33S", "quadrupole_coupling_size_MHz": 14.6, "highest_NQR_line_MHz": 7.36}}}, "structure": {"cell": {"a": 6.607, "b": 6.518, "c": 8.371, "beta": 107.05}, "sites": [["Sn", "2e", 0.2164, 0.25, 0.4312], ["Sn", "2e", 0.2767, 0.25, 0.9392], ["Ge", "2e", 0.6954, 0.25, 0.2841], ["S", "2e", 0.874, 0.25, 0.5521], ["S", "2e", 0.9338, 0.25, 0.1452], ["S", "4f", 0.4696, 0.5059, 0.2057]], "relaxed_in": "r²SCAN+rVV10", "starting_structure": "a calculated one from the Alexandria database"}, "ground_state": {"method": "r²SCAN+rVV10", "program": "dft", "energy_above_hull_meV_per_atom": 56, "magnetic_order": "none"}, "notes_on_the_results": {"notes": ["By Löwdin's projections, S1's p orbital along the axis of Vzz holds 1.33 electrons, and the two across it 1.62 each on average; S2's p orbital along the axis of Vzz holds 1.34 electrons, and the two across it 1.64 each on average; S3's p orbital along the axis of Vzz holds 1.35 electrons, and the two across it 1.59 each on average. These counts move charge from anions to cations, so they compare only between sites with like neighbours, and to about 0.03 electron. In our tests such counts followed large changes of a gradient, but not always those of about 10%.", "Where the asymmetry is near 1, Vzz's sign and axis say little.", "The remaining notes are on the crystal's structure and ground state.", "Another structure of this formula, one built by analogy with a form of Sn₂SiS₄, in space group P2_1/c, lies 34 meV per atom below the crystal."]}, "run_times": {"this_property": ["r²SCAN+rVV10 single point with electric field gradients (14 atoms, 120 k-points): 7 s on 16 vCPUs (AMD EPYC).", "r²SCAN+rVV10 single point (14 atoms, 120 k-points): 8 s on 16 vCPUs (AMD EPYC).", "Together these used 4.0 vCPU-minutes."]}}